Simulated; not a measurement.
{"formula": "Ca5P8", "space_group": "C2/m", "property": "refractive index and optical absorption", "method": {"name": "r²SCAN by independent particles, moved to HSE06's gap, without excitons, local fields, phonons or spin–orbit coupling", "program": "dft", "known_error": "In our tests on 54 crystals with direct gaps over 1.2 eV, it missed the refractive index measured below the gap by 3% on average, while Abbe numbers were about a quarter too high, and absorption near the edge was often only half the measured."}, "notes": ["Local fields, which are strong in a molecule or a molecular ion, would lower the index most along its bonds, and can halve the birefringence.", "The onsets share the error of HSE06's gap. In our tests on 150 semiconductors to which it gave 1 to 4 eV, HSE06 missed the measured gap by 0.3 eV on average, and was up to about 1 eV too narrow in ionic ones.", "Coordinates of k are in the reciprocal axes of the conventional cell.", "The remaining notes are on the crystal's structure and ground state.", "The gap in r²SCAN is typically 20 to 30% too narrow, by our tests."], "caution": "Some of these results are doubtful; see the notes after them.", "values": {"refractive_index_at_long_wavelengths": 2.87, "electronic_permittivity": 8.24, "refractive_index_at_589_nm": 3.35, "refractive_index_at_589_nm_by_polarisation": {"perpendicular to the ab plane": 3.21, "along b": 3.41, "along a": 3.41}, "birefringence_at_long_wavelengths": 0.133, "birefringence_at_589_nm": 0.201, "abbe_number": null, "onset_of_direct_absorption_at_1_per_μm_eV": 2.23, "onset_above_band_gap_eV": 0.35, "onset_of_direct_absorption_at_10_per_μm_eV": 2.61, "direct_absorption_at_589_nm_per_μm": 0.37, "efficiency_of_an_ideal_solar_cell_0.5_μm_thick_by_direct_absorption_percent": 16.3}, "structure": {"cell": {"a": 6.911, "b": 11.9, "c": 7.487, "beta": 108.19}, "sites": [["Ca", "2a", 0, 0, 0], ["Ca", "4g", 0, 0.3251, 0], ["Ca", "4h", 0, 0.1654, 0.5], ["P", "4i", 0.2784, 0, 0.7422], ["P", "4i", 0.4474, 0, 0.3367], ["P", "8j", 0.2315, 0.3476, 0.7401]], "relaxed_in": "r²SCAN", "starting_structure": "a calculated one from the Materials Project"}, "ground_state": {"method": "r²SCAN", "program": "dft", "energy_above_hull_meV_per_atom": 0, "magnetic_order": "none"}, "notes_on_the_results": {"notes": ["Every transition is moved up by 0.47 eV, which makes the least direct gap 1.91 eV, as in HSE06. The band gap in HSE06 is 1.88 eV, and without phonons nothing is absorbed between the two.", "The transition across r²SCAN's least direct gap, at a point near k = (0.67, 0, −0.4), is weak: its Kane energy 2|p|²/m is 0.02 eV, as a mean over polarisations. The first transition at that point whose mean Kane energy is 1 eV or more lies 0.69 eV higher.", "Direct absorption that is under 1 per μm, but can still matter in a thick piece, begins at the least direct gap of 1.91 eV.", "Some polarisation reaches 1 per μm at 2.13 eV, and at 2.43 eV all of them do, a spread of 0.30 eV.", "Up to 9 eV, the mean ε₂, smoothed, has peaks of 11 at 4.1 eV and 8.6 at 7.5 eV.", "Light of 589 nm lies above the direct gap, so the index there is the real part of a complex one, which we haven't tested and which can change fast with the wavelength. The mean index rises by 0.6158 from 656 to 486 nm, for an Abbe number of 3.8, which doesn't count, since the crystal absorbs at or near those wavelengths.", "Sunlight (AM1.5G) offers 17.5 mA/cm² above the band gap of 1.88 eV, of which a film 500 nm thick on a mirror, with no reflection at its front, absorbs 11.3. With only the radiative loss of a perfect absorber with that gap, a film's efficiency would be 16.3%."]}, "run_times": {"this_property": ["HSE06 single point with band energies (13 atoms, 63 k-points, bands at 5 k-points): 1.9 min on 16 vCPUs (AMD EPYC).", "r²SCAN single point with independent-particle optics, 2 runs (13 atoms, 63 k-points): 11 s (1 k-point for the optics, 45 empty bands) and 9.2 min (80 empty bands) on 4 vCPUs.", "Together these used 69 vCPU-minutes."]}}